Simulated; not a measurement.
{"formula": "TlPaI6", "space_group": "C2/m", "property": "Bader charges", "method": {"name": "r²SCAN+rVV10, with Bader's analysis of the density", "program": "our DFT code", "known_error": "In our tests on over 100 crystals, our DFT code's and VASP's mean charges of an element differed by 0.01 e in the median, and by about 0.3 e at most, in perchlorates, where our DFT code's match a calculation with all the electrons."}, "notes": ["A Bader charge is not an oxidation state: in a salt it's usually smaller, and in an alloy it also counts how the atoms share the space.", "Our own script averages the atoms' charges, and gives any maximum of the density on a bond between two like atoms of a non-metal or metalloid to those atoms.", "The values leave out spin–orbit coupling.", "The remaining notes are on the crystal's structure and ground state.", "Few compounds of Pa have been made, so a missing competing phase is likelier than usual.", "Where empty 5f levels set the gap, that in r²SCAN+rVV10 can be far narrower than a hybrid functional's, and we haven't tested it against measurement.", "With spin–orbit coupling a gap in r²SCAN+rVV10 is usually too narrow, so it needn't be nearer the real one than the gap without."], "values": {"mean_charges_e": {"Tl": 0.63, "Pa": 2.13, "I": -0.46}, "mean_basin_volumes_Å3": {"Tl": 33.2, "Pa": 20.8, "I": 51.3}}, "structure": {"cell": {"a": 8.142, "b": 12.354, "c": 7.605, "beta": 106.33}, "sites": [["Tl", "2a", 0, 0, 0], ["Pa", "2d", 0, 0.5, 0.5], ["I", "4i", 0.2391, 0, 0.6973], ["I", "8j", 0.1906, 0.3299, 0.7459]], "relaxed_in": "r²SCAN+rVV10", "starting_structure": "a calculated one from the Alexandria database"}, "ground_state": {"method": "r²SCAN+rVV10", "program": "our DFT code", "energy_above_hull_meV_per_atom": 0, "magnetic_order": "none"}, "run_times": {"this_property": ["Our DFT code, r²SCAN+rVV10 single point with Bader charges (8 atoms, 5×5×5 k-mesh): 67 s on 4 vCPUs (Intel Xeon)."]}}